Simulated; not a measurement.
{"formula": "BaZn2", "space_group": "C2/c", "property": "vacancy", "of": {"defect": "Zn vacancy", "charge": 0}, "method": {"name": "r²SCAN supercell, relaxed in a fixed cell", "program": "dft", "known_error": "In 25 pure metals the vacancy's energy was 0.3 eV from the measured one on average and up to 1.1 eV off; no alloy or metallic compound was checked, and of magnetic compounds only two oxides, whose O vacancies were 0.3 and 0.9 eV too high."}, "notes": ["It is in a supercell of 48 atoms that repeats every 11.1 Å.", "Its cell was run without spin, so no moment was looked for.", "In the compound the chemical potential of Zn is at most its element's, and wherever it is lower, the vacancy costs less by as much."], "structure": {"cell": {"a": 9.519, "b": 7.549, "c": 5.049, "beta": 121.59}, "sites": [["Ba", "4e", 0, 0.1859, 0.25], ["Zn", "8f", 0.1665, 0.4046, 0.9159]], "relaxed_in": "r²SCAN", "starting_structure": "a calculated one from the Materials Project"}, "values": {"formation_energy_with_its_atom_put_in_its_element_eV": 0.63, "the_same_with_no_atom_moved_eV": 0.91, "element_as": "hcp Zn (space group P6_3/mmc)", "change_of_net_moment_muB": null}, "ground_state": {"method": "r²SCAN", "program": "dft", "energy_above_hull_meV_per_atom": 25, "magnetic_order": "none"}, "notes_on_the_results": {"notes": ["Relaxing moves the nearest atoms: 4 Zn by 0.15 to 0.30 Å outwards.", "A learned potential (PET-OMat) gave DFT its first guess, and found no other low minimum by pushing the atoms around this vacancy. From the undistorted crystal, DFT reached the same energy.", "The remaining notes are on the crystal's structure and ground state.", "The crystal's structure is within 0.1 Å of space group Imma."]}, "run_times": {"this_property": ["The learned potential PET-OMat, relaxations of a supercell with a vacancy (47 atoms, 1 defect position): 25 s on 16 vCPUs (Intel Xeon).", "r²SCAN relaxation in a fixed cell, 3 runs (16 k-points): from 49 s (47 atoms, 4 steps) to 70 s (48 atoms, 5 steps) on 16 vCPUs (AMD EPYC), summing to 3.0 min.", "r²SCAN single point, 3 runs: from 27 s (47 atoms, 16 k-points) to 2.7 min (47 atoms, 120 k-points) on 16 vCPUs (AMD EPYC), summing to 3.6 min.", "r²SCAN single point (6 atoms, 128 k-points): 13 s on 4 vCPUs (AMD EPYC).", "Together these used 1.9 vCPU-hours.", "Its runs, timed or not, include those on the perfect crystal, but not any shared ones behind its element's energy."]}}